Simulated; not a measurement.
{"formula": "AgCd3Zr3F20", "space_group": "P6_3/m", "property": "orbital make-up of the electronic states", "method": {"name": "r²SCAN, with Löwdin's projections of the states", "program": "our DFT code", "known_error": "In our tests on 61 crystals, our DFT code and VASP agreed within 0.05 eV on a centre and 1 point on a share nine times in ten, but another choice of orbitals often changes a share by 10 to 60% of itself, and typically moves a centre by 0.1 eV, or by 0.3 for an early metal's d and 0.7 for a metal's p."}, "notes": ["Our DFT code projects the states on free atoms' orbitals, made orthogonal by Löwdin's method, and our own script averages over energy, so counts and shares are approximate.", "A shell's centre is the mean energy of the middle 80% of its filled states, over all its element's atoms, and its marks are the means around their 10% and 90% points. Its count includes its share of the bonds, so a formally empty shell has one too.", "What a shell has below the lowest energy that is counted, as in the 2s bands of N, O and F, is left out, so its count can be short.", "In our tests against measurement (in arXiv:1505.05245 and arXiv:2007.11150), r²SCAN put the d states of Zn and Cd 1.6 to 3.2 eV too high.", "Energies are from the valence-band top, and states are counted down to −12 eV, or −17 for Cd 4d. A shell may have gaps between its marks, so its centre is a mean and needn't be a level. Weight in a distant band can pull a mark far out, and the centre too.", "The shares of the highest filled and the lowest empty state are means over any states that are degenerate with them. Those within 0.3 eV can differ, since a flatter band nearby can outweigh that state.", "The rest of the states lies in shells that aren't named, such as most elements' outer s, or in no orbital, as between the atoms. Most metals' empty p shells aren't projected on, so their neighbours' counts and shares take in part of that weight.", "The remaining notes are on the crystal's structure and ground state.", "r²SCAN can choose the wrong magnetic order, or give one to a crystal that really has none."], "caution": "The crystal's structure or ground state is in some doubt; see the notes after the results.", "structure": {"cell": {"a": 10.575, "c": 8.386}, "sites": [["Ag", "2a", 0, 0, 0.25], ["Cd", "6h", 0.1637, 0.4339, 0.25], ["Zr", "6h", 0.4146, 0.2774, 0.25], ["F", "2b", 0, 0, 0], ["F", "2c", "1/3", "2/3", 0.25], ["F", "6h", 0.0356, 0.8013, 0.25], ["F", "6h", 0.0606, 0.5873, 0.25], ["F", "6h", 0.2797, 0.0551, 0.25], ["F", "6h", 0.5499, 0.1835, 0.25], ["F", "12i", 0.1443, 0.4246, 0.5118]], "relaxed_in": "r²SCAN", "starting_structure": "a measured one from the Crystallography Open Database"}, "values": {"filled_shells": {"Ag 4d": {"electrons_per_atom": 9.3, "centre_eV": -1.66, "lower_mark_eV": -4.0, "upper_mark_eV": -0.3}, "Cd 4d": {"electrons_per_atom": 10.0, "centre_eV": -5.23, "lower_mark_eV": -6.1, "upper_mark_eV": -2.6}, "Zr 4d": {"electrons_per_atom": 1.5, "centre_eV": -3.87, "lower_mark_eV": -5.3, "upper_mark_eV": -2.6}, "F 2p": {"electrons_per_atom": 5.6, "centre_eV": -2.72, "lower_mark_eV": -4.7, "upper_mark_eV": -1.4}}, "shares_within_0.3_eV_of_the_valence_band_top_percent": {"Ag 4d": 55, "F 2p": 42, "Cd 4d": 1, "the rest": 2}, "shares_within_0.3_eV_of_the_conduction_band_bottom_percent": {"Ag 4d": 60, "F 2p": 36, "the rest": 4}, "shares_of_the_highest_filled_state_percent": {"Ag 4d": 50, "F 2p": 47, "the rest": 3}, "shares_of_the_lowest_empty_state_percent": {"Ag 4d": 63, "F 2p": 33, "the rest": 3}}, "ground_state": {"method": "r²SCAN", "program": "our DFT code", "energy_above_hull_meV_per_atom": 14, "magnetic_order": "antiferromagnetic"}, "notes_on_the_results": {"notes": ["The remaining notes are on the crystal's structure and ground state.", "Without a U, the gap in r²SCAN of a compound with moments on an open d shell can be several times too narrow."]}, "run_times": {"this_property": ["Our DFT code, r²SCAN single point with density of states (54 atoms, 3×3×3 k-mesh, 252-point k-mesh for the density of states, spin-polarised): 5.9 min on 16 vCPUs (AMD EPYC)."]}}